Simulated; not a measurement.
{"material": "Os on c-BN(001)", "family": "contacts to nitride semiconductors", "design": {"semiconductor": "c-BN", "face": "(001)", "contact": "Os"}, "name": "Os on c-BN(001)", "semiconductor": "c-BN", "semiconductor_face": "(001)", "contact": "Os", "contact_structure": "hcp", "contact_space_group": "P6_3/mmc", "spin": "none, so any magnetic order is left out", "terminating_element": null, "segregated_element": null, "method": "Periodic cells of alternating semiconductor and contact, each with two interfaces and its own orientation of the contact, which takes the strain. The learned potential PET-MAD chose each cell's endings and arrangement. Our DFT code then relaxed all but the semiconductor's middle in r²SCAN (PAW, 480 eV). A barrier joins r²SCAN's Fermi level to the bulk's HSE06 band edges through the electrostatic potential in that middle, with spin–orbit coupling in the valence edge. It and the interface energy are means of the cell's two interfaces. The interface energy is against the bulk semiconductor and the strained contact, whose strain energy is the learned potential's, at the chemical potentials given, which are in the middle of any range that is left free, and against the pure element for any added atoms. That with no reservoir has each cell at the potentials that favour it least, of those that the two crystals allow. A relaxation has settled once its forces are under 0.12 eV/Å and the next step promises under 0.03 eV, or once they are under 0.35 eV/Å and two steps have gained under 0.03 eV.", "check_against_measurements": {"summary": "This method failed its comparison with measurements on such contacts. Against published electron barriers of 13 contacts on GaN and AlN, it was 1.16 eV off (root mean square), though studies of n-type and p-type layers differ by more than that among themselves. Within one study, the difference between two contacts was 1.00 eV off, which is worse than the 0.42 eV of predicting none. AlGaN₂, BN, most compounds and interface energies are unchecked. That comparison came before the search was made to favour stoichiometric faces, and a rerun of most of its cases was still worse than predicting none. The calculated gaps of GaN and AlN are 3.15 and 5.61 eV, against a measured 3.43 (Liu et al., MRS Proceedings) and 6.02 (Physical Review B 82, 075208, 2010). So these values are this method's, and aren't known to be a real contact's.", "properties": {}}, "notes": ["every interface is clean and at 0 K; the search lets the outer 3 to 4 Å of each crystal mix, which for a reactive metal can take up most or all of the contact, as that may be only 11 Å thick", "the search is short and can miss the lowest arrangement, and the barriers have no image lowering or band bending", "the k-mesh is shifted to leave out the zone's centre, so states at a band's very edge aren't sampled; a negative barrier means that the Fermi level lies in the band, and its size is rough", "VASP supplied the band edges' small steps from the k-mesh to the true extrema, and the spin–orbit shift", "in choosing the cells, any more or less N than a stoichiometric face has was priced at whichever end of the semiconductor's range of chemical potentials favours it least"], "electron_barrier_eV": 3.51, "hole_barrier_eV": 2.27, "hse06_band_gap_eV": 5.78, "interface_energy_J_per_m2": 5.37, "interface_energy_with_no_reservoir_J_per_m2": 5.37, "values_are": "means over the cells", "cells_without_a_result": 0, "barrier_standard_error_eV": 0.19, "barrier_standard_error_is": "from the 0.27 eV by which such a contact's cells usually scatter", "chemical_potentials_against_the_elements_eV": {"B": -1.32, "N": -1.32, "Os": 0.0}, "cells": [{"contact_face": "(10-11)", "contact_strains_percent": [0.8, -3.9], "area_angstrom2": 52.2, "formula": "B72N72Os54", "electron_barrier_eV": 3.36, "hole_barrier_eV": 2.42, "interface_energy_J_per_m2": 5.3, "k_mesh": [6, 4, 1], "largest_force_eV_per_angstrom": 0.217, "relaxation_settled": true, "thickest_mixed_layer_angstrom": 0.0, "contact_atoms": 54, "contact_atoms_over_3.6_angstrom_from_the_semiconductors": 36, "structure_from_the_learned_potential": {"lattice_angstrom": [[-5.11, 0.0, 0.0], [-2.555, -10.22, 0.0], [2.787, 1.185, 31.308]], "species": ["Os", "Os", "Os", "Os", "Os", "Os", "Os", "Os", "Os", "Os", "Os", "Os", "Os", "Os", "N", "N", "N", "N", "B", "B", "B", "B", "B", "B", "B", "B", "N", "N", "N", "N", "N", "N", "N", "N", "B", "B", "B", "B", "B", "B", "B", "B", "N", "N", "N", "N", "N", "N", "N", "N", "B", "B", "B", "B", "B", "B", "B", "B", "N", "N", "N", "N", "N", "N", "N", "N", "B", "B", "B", "B", "B", "B", "B", "B", "N", "N", "N", "N", "N", "N", "N", "N", "B", "B", "B", "B", "B", "B", "B", "B", "N", "N", "N", "N", "N", "N", "N", "N", "B", "B", "B", "B", "B", "B", "B", "B", "N", "N", "N", "N", "N", "N", "N", "N", "B", "B", "B", "B", "B", "B", "B", "B", "N", "N", "N", "N", "N", "N", "N", "N", "B", "B", "B", "B", "B", "B", "B", "B", "N", "N", "N", "N", "N", "N", "N", "N", "B", "B", "B", "B", "B", "B", "B", "B", "N", "N", "N", "N", "Os", "Os", "Os", "Os", "Os", "Os", "Os", "Os", "Os", "Os", "Os", "Os", "Os", "Os", "Os", "Os", "Os", "Os", "Os", "Os", "Os", "Os", "Os", "Os", "Os", "Os", "Os", "Os", "Os", "Os", "Os", "Os", "Os", "Os", "Os", "Os", "Os", "Os", "Os", "Os"], "cartesian_positions_angstrom": [[-3.697, -5.118, -11.504], [-3.022, -7.68, -11.49], [-4.305, -2.586, -11.437], [-4.961, -0.005, -11.411], [-6.194, -4.447, -11.232], [-1.729, -1.861, -11.127], [-4.94, -9.535, -11.092], [-5.594, -6.994, -11.111], [-2.527, -6.09, -9.505], [-3.644, -1.007, -9.425], [-6.76, -8.608, -9.33], [-2.528, -3.553, -9.293], [-4.176, -7.968, -9.029], [-1.122, -0.341, -8.932], [-3.719, -5.044, -8.144], [-1.38, -5.027, -8.142], [-1.305, -2.32, -8.054], [-3.782, -2.385, -7.998], [-5.108, -5.07, -7.418], [-2.7, -7.739, -7.303], [-5.112, -2.552, -7.26], [-5.022, -7.709, -7.186], [-2.552, -5.081, -7.172], [-2.33, -0.022, -7.153], [-2.529, -2.464, -7.124], [-0.172, -0.042, -7.112], [-5.132, -6.408, -6.41], [-5.111, -3.833, -6.364], [-2.574, -6.441, -6.366], [-2.573, -8.966, -6.342], [-5.127, -8.966, -6.337], [-5.093, -1.267, -6.263], [-2.542, -3.802, -6.268], [-2.545, -1.219, -6.224], [-6.4, -6.406, -5.458], [-3.84, -6.389, -5.45], [-1.262, -3.836, -5.42], [-3.837, -3.828, -5.424], [-6.396, -8.951, -5.402], [-3.839, -8.942, -5.38], [-3.833, -1.26, -5.355], [-1.261, -1.271, -5.341], [-3.841, -5.12, -4.537], [-6.39, -5.124, -4.54], [-6.388, -7.668, -4.531], [-3.844, -7.663, -4.528], [-3.836, -2.556, -4.504], [-6.393, -10.207, -4.493], [-1.262, -2.56, -4.497], [-3.83, -10.204, -4.486], [-5.116, -10.213, -3.594], [-5.117, -7.661, -3.609], [-5.114, -5.117, -3.623], [-2.55, -10.212, -3.594], [-2.556, -7.66, -3.613], [-2.558, -5.114, -3.624], [-2.556, -2.563, -3.605], [-5.1, -2.559, -3.6], [-5.11, -8.942, -2.71], [-5.11, -6.387, -2.71], [-5.11, -3.832, -2.71], [-2.555, -8.942, -2.71], [-2.555, -6.387, -2.71], [-2.555, -3.832, -2.71], [-2.555, -1.278, -2.71], [-5.11, -1.278, -2.71], [-1.278, -1.278, -1.807], [-3.832, -8.942, -1.807], [-3.832, -6.387, -1.807], [-3.832, -1.278, -1.807], [-6.387, -8.942, -1.807], [-6.387, -6.387, -1.807], [-1.278, -3.832, -1.807], [-3.832, -3.832, -1.807], [-1.278, 0.0, -0.903], [-3.832, -7.665, -0.903], [-3.832, -5.11, -0.903], [-3.832, 0.0, -0.903], [-6.387, -7.665, -0.903], [-6.387, -5.11, -0.903], [-1.278, -2.555, -0.903], [-3.832, -2.555, -0.903], [-5.11, -2.555, 0.0], [0.0, 0.0, 0.0], [-2.555, -7.665, 0.0], [-2.555, -2.555, 0.0], [-2.555, 0.0, 0.0], [-5.11, -7.665, 0.0], [-5.11, -5.11, 0.0], [-2.555, -5.11, 0.0], [-5.11, -1.278, 0.903], [-2.555, -8.942, 0.903], [-2.555, -6.387, 0.903], [-2.555, -1.278, 0.903], [-5.11, -8.942, 0.903], [-5.11, -6.387, 0.903], [-5.11, -3.832, 0.903], [-2.555, -3.832, 0.903], [-3.832, -3.832, 1.807], [-3.832, -1.278, 1.807], [-6.387, -8.942, 1.807], [-1.278, -3.832, 1.807], [-1.278, -1.278, 1.807], [-3.832, -8.942, 1.807], [-3.832, -6.387, 1.807], [-6.387, -6.387, 1.807], [-3.832, -2.555, 2.71], [-3.832, 0.0, 2.71], [-6.387, -7.665, 2.71], [-1.278, -2.555, 2.71], [-1.278, 0.0, 2.71], [-3.832, -7.665, 2.71], [-3.832, -5.11, 2.71], [-6.387, -5.11, 2.71], [-2.566, -5.117, 3.614], [-2.558, -2.562, 3.602], [-2.554, 0.002, 3.592], [-5.094, -5.108, 3.608], [-5.105, -2.556, 3.613], [-0.003, 0.004, 3.61], [-2.558, -7.669, 3.618], [-5.105, -7.656, 3.596], [-5.116, -8.938, 4.488], [-2.56, -1.276, 4.492], [-5.113, -1.278, 4.507], [-2.557, -3.843, 4.51], [-2.569, -8.945, 4.522], [-5.092, -6.38, 4.511], [-5.094, -3.833, 4.52], [-2.556, -6.393, 4.529], [-1.287, -1.264, 5.381], [-6.362, -6.393, 5.394], [-1.275, -3.833, 5.388], [-6.384, -8.951, 5.388], [-3.833, -1.278, 5.39], [-3.863, -8.932, 5.406], [-3.815, -3.836, 5.436], [-3.834, -6.394, 5.444], [-6.362, -7.678, 6.271], [-1.296, -2.552, 6.268], [-3.836, -0.033, 6.284], [-3.88, -10.194, 6.286], [-6.351, -5.097, 6.306], [-3.807, -2.543, 6.338], [-3.865, -7.679, 6.362], [-3.802, -5.107, 6.388], [-2.476, -5.199, 7.19], [-2.522, -7.698, 7.166], [-2.525, -2.398, 7.166], [-2.599, -10.212, 7.167], [-5.14, -2.519, 7.191], [-2.583, -0.017, 7.23], [-5.157, -7.708, 7.269], [-5.104, -5.063, 7.275], [-2.415, -6.433, 7.979], [-5.36, -1.245, 7.988], [-2.361, -8.953, 7.99], [-5.145, -3.764, 8.034], [-2.175, -1.464, 9.053], [-5.559, -9.128, 9.089], [-5.792, -6.513, 9.124], [-1.602, -4.051, 9.331], [-3.343, -6.002, 9.726], [-4.069, -3.426, 9.744], [-4.756, -0.926, 9.829], [-2.93, -8.616, 9.835], [-5.307, -5.108, 11.395], [-4.699, -7.641, 11.402], [-1.498, 0.009, 11.45], [-0.835, -2.554, 11.467], [-3.343, -1.863, 11.763], [-6.569, -9.522, 11.759], [-2.111, -6.984, 11.76], [-2.725, -4.422, 11.772], [-5.158, -0.976, 13.524], [-3.239, -8.644, 13.539], [-4.51, -3.53, 13.532], [-3.882, -6.096, 13.525], [-2.582, -0.286, 13.891], [-5.771, -7.956, 13.886], [-1.933, -2.843, 13.896], [-6.406, -5.402, 13.866], [-3.732, -1.961, 15.63], [-6.922, -9.626, 15.652], [-3.088, -4.525, 15.627], [-2.454, -7.074, 15.637], [-1.152, -1.268, 15.968], [-4.348, -8.94, 15.989], [-5.625, -3.836, 15.968], [-4.991, -6.39, 15.968], [-2.308, -2.943, 17.678], [-2.923, -0.392, 17.757], [-1.659, -5.504, 17.744], [-6.145, -8.064, 17.735], [-4.841, -2.263, 18.066], [-2.911, -9.931, 18.113], [-4.196, -4.812, 18.059], [-3.557, -7.364, 18.09]]}, "structure_relaxed_in_r2scan": {"lattice_angstrom": [[-5.11, 0.0, 0.0], [-2.555, -10.22, 0.0], [2.858, 1.24, 31.291]], "species": ["Os", "Os", "Os", "Os", "Os", "Os", "Os", "Os", "Os", "Os", "Os", "Os", "Os", "Os", "N", "N", "N", "N", "B", "B", "B", "B", "B", "B", "B", "B", "N", "N", "N", "N", "N", "N", "N", "N", "B", "B", "B", "B", "B", "B", "B", "B", "N", "N", "N", "N", "N", "N", "N", "N", "B", "B", "B", "B", "B", "B", "B", "B", "N", "N", "N", "N", "N", "N", "N", "N", "B", "B", "B", "B", "B", "B", "B", "B", "N", "N", "N", "N", "N", "N", "N", "N", "B", "B", "B", "B", "B", "B", "B", "B", "N", "N", "N", "N", "N", "N", "N", "N", "B", "B", "B", "B", "B", "B", "B", "B", "N", "N", "N", "N", "N", "N", "N", "N", "B", "B", "B", "B", "B", "B", "B", "B", "N", "N", "N", "N", "N", "N", "N", "N", "B", "B", "B", "B", "B", "B", "B", "B", "N", "N", "N", "N", "N", "N", "N", "N", "B", "B", "B", "B", "B", "B", "B", "B", "N", "N", "N", "N", "Os", "Os", "Os", "Os", "Os", "Os", "Os", "Os", "Os", "Os", "Os", "Os", "Os", "Os", "Os", "Os", "Os", "Os", "Os", "Os", "Os", "Os", "Os", "Os", "Os", "Os", "Os", "Os", "Os", "Os", "Os", "Os", "Os", "Os", "Os", "Os", "Os", "Os", "Os", "Os"], "cartesian_positions_angstrom": [[-3.752, -5.19, -11.45], [-3.051, -7.737, -11.478], [-4.342, -2.641, -11.428], [-5.017, -0.078, -11.398], [-6.22, -4.492, -11.202], [-1.768, -1.916, -11.116], [-5.002, -9.58, -11.051], [-5.642, -7.066, -11.095], [-2.474, -6.143, -9.49], [-3.655, -1.082, -9.453], [-6.777, -8.681, -9.222], [-2.552, -3.633, -9.259], [-4.191, -8.001, -9.045], [-1.141, -0.371, -8.956], [-3.725, -5.066, -8.154], [-1.372, -5.056, -8.136], [-1.305, -2.352, -8.073], [-3.774, -2.405, -8.002], [-5.104, -5.079, -7.4], [-2.659, -7.741, -7.294], [-5.111, -2.552, -7.273], [-5.026, -7.714, -7.192], [-2.554, -5.087, -7.178], [-2.387, -0.012, -7.184], [-2.52, -2.458, -7.134], [-0.106, -0.027, -7.155], [-5.124, -6.408, -6.412], [-5.106, -3.833, -6.373], [-2.568, -6.429, -6.353], [-2.572, -8.967, -6.321], [-5.118, -8.964, -6.315], [-5.083, -1.268, -6.289], [-2.543, -3.8, -6.271], [-2.54, -1.22, -6.243], [-6.394, -6.402, -5.465], [-3.839, -6.4, -5.453], [-1.263, -3.837, -5.431], [-3.834, -3.828, -5.434], [-6.398, -8.954, -5.409], [-3.834, -8.943, -5.379], [-3.824, -1.257, -5.381], [-1.256, -1.268, -5.373], [-3.837, -5.122, -4.538], [-6.383, -5.124, -4.534], [-6.387, -7.664, -4.534], [-3.844, -7.662, -4.515], [-3.834, -2.554, -4.509], [-6.392, -10.21, -4.489], [-1.26, -2.558, -4.507], [-3.824, -10.212, -4.49], [-5.108, -10.216, -3.597], [-5.119, -7.663, -3.613], [-5.109, -5.117, -3.626], [-2.553, -10.214, -3.594], [-2.552, -7.66, -3.616], [-2.555, -5.114, -3.627], [-2.551, -2.56, -3.613], [-5.103, -2.556, -3.607], [-5.11, -8.942, -2.71], [-5.11, -6.387, -2.71], [-5.11, -3.832, -2.71], [-2.555, -8.942, -2.71], [-2.555, -6.387, -2.71], [-2.555, -3.832, -2.71], [-2.555, -1.278, -2.71], [-5.11, -1.278, -2.71], [-1.278, -1.278, -1.807], [-3.832, -8.942, -1.807], [-3.832, -6.387, -1.807], [-3.832, -1.278, -1.807], [-6.387, -8.942, -1.807], [-6.387, -6.387, -1.807], [-1.278, -3.832, -1.807], [-3.832, -3.832, -1.807], [-1.278, 0.0, -0.903], [-3.832, -7.665, -0.903], [-3.832, -5.11, -0.903], [-3.832, 0.0, -0.903], [-6.387, -7.665, -0.903], [-6.387, -5.11, -0.903], [-1.278, -2.555, -0.903], [-3.832, -2.555, -0.903], [-5.11, -2.555, 0.0], [0.0, 0.0, 0.0], [-2.555, -7.665, 0.0], [-2.555, -2.555, 0.0], [-2.555, 0.0, 0.0], [-5.11, -7.665, 0.0], [-5.11, -5.11, 0.0], [-2.555, -5.11, 0.0], [-5.11, -1.278, 0.903], [-2.555, -8.942, 0.903], [-2.555, -6.387, 0.903], [-2.555, -1.278, 0.903], [-5.11, -8.942, 0.903], [-5.11, -6.387, 0.903], [-5.11, -3.832, 0.903], [-2.555, -3.832, 0.903], [-3.832, -3.832, 1.807], [-3.832, -1.278, 1.807], [-6.387, -8.942, 1.807], [-1.278, -3.832, 1.807], [-1.278, -1.278, 1.807], [-3.832, -8.942, 1.807], [-3.832, -6.387, 1.807], [-6.387, -6.387, 1.807], [-3.832, -2.555, 2.71], [-3.832, 0.0, 2.71], [-6.387, -7.665, 2.71], [-1.278, -2.555, 2.71], [-1.278, 0.0, 2.71], [-3.832, -7.665, 2.71], [-3.832, -5.11, 2.71], [-6.387, -5.11, 2.71], [-2.558, -5.118, 3.618], [-2.557, -2.555, 3.609], [-2.557, 0.002, 3.603], [-5.101, -5.111, 3.616], [-5.108, -2.554, 3.615], [-0.004, 0.005, 3.612], [-2.557, -7.665, 3.617], [-5.107, -7.662, 3.608], [-5.115, -8.94, 4.499], [-2.562, -1.276, 4.5], [-5.115, -1.274, 4.511], [-2.556, -3.84, 4.513], [-2.565, -8.94, 4.518], [-5.093, -6.382, 4.521], [-5.097, -3.831, 4.521], [-2.55, -6.394, 4.533], [-1.296, -1.268, 5.395], [-6.359, -6.39, 5.411], [-1.275, -3.83, 5.4], [-6.383, -8.953, 5.399], [-3.831, -1.279, 5.406], [-3.862, -8.937, 5.417], [-3.818, -3.831, 5.444], [-3.83, -6.39, 5.455], [-6.36, -7.678, 6.276], [-1.304, -2.554, 6.282], [-3.84, -0.035, 6.301], [-3.877, -10.195, 6.302], [-6.348, -5.094, 6.307], [-3.815, -2.542, 6.353], [-3.859, -7.677, 6.365], [-3.804, -5.104, 6.386], [-2.471, -5.193, 7.202], [-2.518, -7.697, 7.176], [-2.526, -2.442, 7.203], [-2.602, -10.211, 7.186], [-5.154, -2.511, 7.204], [-2.585, 0.0, 7.226], [-5.155, -7.712, 7.273], [-5.105, -5.047, 7.282], [-2.422, -6.435, 7.987], [-5.359, -1.244, 8.017], [-2.364, -8.954, 8.001], [-5.14, -3.756, 8.038], [-2.157, -1.482, 9.075], [-5.58, -9.159, 9.078], [-5.802, -6.548, 9.141], [-1.616, -4.061, 9.313], [-3.347, -6.009, 9.738], [-4.087, -3.442, 9.761], [-4.744, -0.936, 9.854], [-2.93, -8.629, 9.859], [-5.307, -5.127, 11.387], [-4.719, -7.664, 11.399], [-1.512, -0.001, 11.445], [-0.839, -2.571, 11.449], [-3.352, -1.884, 11.78], [-6.583, -9.537, 11.789], [-2.123, -6.995, 11.779], [-2.743, -4.43, 11.799], [-5.162, -0.997, 13.548], [-3.238, -8.661, 13.565], [-4.51, -3.549, 13.546], [-3.872, -6.108, 13.539], [-2.569, -0.301, 13.909], [-5.761, -7.966, 13.895], [-1.927, -2.856, 13.897], [-6.391, -5.417, 13.879], [-3.717, -1.974, 15.642], [-6.91, -9.636, 15.656], [-3.073, -4.536, 15.636], [-2.442, -7.091, 15.644], [-1.151, -1.285, 15.987], [-4.349, -8.959, 15.999], [-5.62, -3.856, 15.975], [-4.985, -6.404, 15.973], [-2.296, -2.961, 17.678], [-2.914, -0.403, 17.763], [-1.658, -5.517, 17.756], [-6.14, -8.077, 17.746], [-4.831, -2.286, 18.097], [-2.905, -9.955, 18.11], [-4.187, -4.822, 18.079], [-3.553, -7.38, 18.101]]}}, {"contact_face": "(10-11)", "contact_strains_percent": [1.2, -4.3], "area_angstrom2": 39.2, "formula": "B51N51Os42", "electron_barrier_eV": 3.65, "hole_barrier_eV": 2.13, "interface_energy_J_per_m2": 5.44, "rough_electron_barriers_at_the_semiconductors_upper_and_lower_faces_from_the_field_in_its_middle_eV": [3.46, 3.85], "k_mesh": [6, 4, 1], "largest_force_eV_per_angstrom": 0.303, "relaxation_settled": true, "thickest_mixed_layer_angstrom": 0.0, "contact_atoms": 42, "contact_atoms_over_3.6_angstrom_from_the_semiconductors": 30, "structure_from_the_learned_potential": {"lattice_angstrom": [[-5.11, 0.0, 0.0], [-2.555, -7.665, 0.0], [1.464, 0.531, 30.796]], "species": ["Os", "Os", "Os", "Os", "Os", "Os", "Os", "Os", "Os", "Os", "Os", "Os", "B", "B", "B", "N", "N", "N", "N", "N", "N", "B", "B", "B", "B", "B", "B", "N", "N", "N", "N", "N", "N", "B", "B", "B", "B", "B", "B", "N", "N", "N", "N", "N", "N", "B", "B", "B", "B", "B", "B", "N", "N", "N", "N", "N", "N", "B", "B", "B", "B", "B", "B", "N", "N", "N", "N", "N", "N", "B", "B", "B", "B", "B", "B", "N", "N", "N", "N", "N", "N", "B", "B", "B", "B", "B", "B", "N", "N", "N", "N", "N", "N", "B", "B", "B", "B", "B", "B", "N", "N", "N", "N", "N", "N", "B", "B", "B", "B", "B", "B", "N", "N", "N", "Os", "Os", "Os", "Os", "Os", "Os", "Os", "Os", "Os", "Os", "Os", "Os", "Os", "Os", "Os", "Os", "Os", "Os", "Os", "Os", "Os", "Os", "Os", "Os", "Os", "Os", "Os", "Os", "Os", "Os"], "cartesian_positions_angstrom": [[-5.298, -1.945, -11.001], [-4.491, -4.487, -10.928], [-3.638, -7.001, -10.86], [-1.991, -3.853, -10.633], [-2.788, -1.241, -10.594], [-6.199, -6.322, -10.533], [-4.717, -0.33, -8.971], [-3.852, -2.933, -8.882], [-1.28, -2.413, -8.709], [-2.528, -5.194, -8.093], [-4.71, -7.554, -8.066], [-5.202, -5.012, -7.957], [-2.631, -2.555, -7.078], [-5.059, -2.534, -7.074], [-0.162, -0.061, -7.029], [-5.081, -6.354, -6.383], [-2.547, -6.45, -6.314], [-2.559, -1.285, -6.315], [-2.575, -3.823, -6.31], [-5.115, -3.783, -6.273], [-5.107, -1.294, -6.218], [-6.366, -6.386, -5.47], [-3.834, -6.352, -5.449], [-1.294, -3.853, -5.417], [-3.832, -3.864, -5.404], [-3.814, -1.245, -5.385], [-1.306, -1.284, -5.375], [-6.384, -5.12, -4.524], [-3.848, -7.654, -4.513], [-6.377, -7.648, -4.508], [-3.824, -2.55, -4.5], [-3.833, -5.119, -4.504], [-1.294, -2.563, -4.494], [-5.112, -5.115, -3.616], [-5.112, -2.557, -3.608], [-2.551, -5.116, -3.616], [-2.557, -2.56, -3.599], [-2.557, 0.011, -3.606], [-0.003, 0.01, -3.616], [-5.11, -3.832, -2.71], [-5.11, -1.278, -2.71], [-2.555, -3.832, -2.71], [-2.555, -1.278, -2.71], [-5.11, -6.387, -2.71], [-2.555, -6.387, -2.71], [-3.832, -6.387, -1.807], [-3.832, -3.832, -1.807], [-6.387, -6.387, -1.807], [-1.278, -3.832, -1.807], [-1.278, -1.278, -1.807], [-3.832, -1.278, -1.807], [-3.832, -5.11, -0.903], [-3.832, -2.555, -0.903], [-6.387, -5.11, -0.903], [-1.278, -2.555, -0.903], [-1.278, 0.0, -0.903], [-3.832, 0.0, -0.903], [0.0, 0.0, 0.0], [-2.555, -5.11, 0.0], [-2.555, 0.0, 0.0], [-5.11, -5.11, 0.0], [-5.11, -2.555, 0.0], [-2.555, -2.555, 0.0], [-2.555, -6.387, 0.903], [-2.555, -3.832, 0.903], [-5.11, -6.387, 0.903], [-5.11, -3.832, 0.903], [-5.11, -1.278, 0.903], [-2.555, -1.278, 0.903], [-3.832, -1.278, 1.807], [-6.387, -6.387, 1.807], [-1.278, -1.278, 1.807], [-3.832, -6.387, 1.807], [-3.832, -3.832, 1.807], [-1.278, -3.832, 1.807], [-3.832, 0.0, 2.71], [-6.387, -5.11, 2.71], [-1.278, 0.0, 2.71], [-3.832, -5.11, 2.71], [-3.832, -2.555, 2.71], [-1.278, -2.555, 2.71], [-2.548, -2.555, 3.606], [-2.555, -0.002, 3.614], [-5.115, -2.564, 3.61], [0.001, -0.009, 3.602], [-2.548, -5.112, 3.598], [-5.116, -5.113, 3.615], [-2.552, -6.391, 4.495], [-5.11, -1.291, 4.511], [-2.546, -3.831, 4.508], [-5.118, -6.39, 4.522], [-2.552, -1.28, 4.514], [-5.12, -3.839, 4.526], [-3.817, -6.4, 5.394], [-3.821, -3.831, 5.388], [-3.83, -1.273, 5.4], [-6.408, -6.38, 5.413], [-1.274, -1.294, 5.419], [-1.289, -3.835, 5.447], [-3.809, -5.111, 6.267], [-3.82, -2.55, 6.277], [-1.246, -0.034, 6.302], [-6.399, -7.639, 6.303], [-6.424, -5.121, 6.364], [-1.282, -2.556, 6.372], [-5.103, -7.638, 7.173], [-5.078, -5.129, 7.167], [-5.061, -2.591, 7.208], [-5.091, -0.001, 7.243], [-2.595, -2.51, 7.248], [-2.608, -5.155, 7.266], [-4.897, -6.377, 7.992], [-4.986, -3.867, 7.979], [-2.711, -1.21, 8.001], [-2.983, -6.507, 9.065], [-4.502, -1.356, 9.112], [-3.266, -3.875, 9.126], [-5.961, -3.466, 9.694], [-1.968, -0.976, 9.832], [-5.455, -6.094, 9.854], [-2.178, -5.106, 11.39], [-3.868, -0.022, 11.51], [-2.992, -2.6, 11.507], [-5.552, -1.908, 11.762], [-3.895, -7.002, 11.772], [-4.756, -4.466, 11.775], [-2.366, -0.996, 13.549], [-5.767, -6.108, 13.552], [-1.517, -3.551, 13.534], [-4.956, -0.329, 13.929], [-3.243, -5.439, 13.9], [-4.103, -2.887, 13.919], [-0.87, -1.987, 15.669], [-4.284, -7.091, 15.658], [-5.122, -4.544, 15.665], [-3.461, -1.309, 16.008], [-6.873, -6.422, 16.002], [-2.602, -3.869, 15.996], [-4.465, -2.988, 17.766], [-0.225, -0.393, 17.783], [-3.641, -5.519, 17.752], [-1.94, -2.305, 18.112], [-5.367, -7.385, 18.117], [-6.237, -4.877, 18.122]]}, "structure_relaxed_in_r2scan": {"lattice_angstrom": [[-5.11, 0.0, 0.0], [-2.555, -7.665, 0.0], [1.578, 0.565, 30.853]], "species": ["Os", "Os", "Os", "Os", "Os", "Os", "Os", "Os", "Os", "Os", "Os", "Os", "B", "B", "B", "N", "N", "N", "N", "N", "N", "B", "B", "B", "B", "B", "B", "N", "N", "N", "N", "N", "N", "B", "B", "B", "B", "B", "B", "N", "N", "N", "N", "N", "N", "B", "B", "B", "B", "B", "B", "N", "N", "N", "N", "N", "N", "B", "B", "B", "B", "B", "B", "N", "N", "N", "N", "N", "N", "B", "B", "B", "B", "B", "B", "N", "N", "N", "N", "N", "N", "B", "B", "B", "B", "B", "B", "N", "N", "N", "N", "N", "N", "B", "B", "B", "B", "B", "B", "N", "N", "N", "N", "N", "N", "B", "B", "B", "B", "B", "B", "N", "N", "N", "Os", "Os", "Os", "Os", "Os", "Os", "Os", "Os", "Os", "Os", "Os", "Os", "Os", "Os", "Os", "Os", "Os", "Os", "Os", "Os", "Os", "Os", "Os", "Os", "Os", "Os", "Os", "Os", "Os", "Os"], "cartesian_positions_angstrom": [[-5.342, -1.958, -11.053], [-4.537, -4.498, -10.98], [-3.672, -7.02, -10.941], [-2.038, -3.87, -10.649], [-2.826, -1.271, -10.632], [-6.193, -6.346, -10.569], [-4.771, -0.311, -9.008], [-3.88, -2.923, -8.937], [-1.316, -2.396, -8.742], [-2.449, -5.026, -8.039], [-4.81, -7.579, -8.071], [-5.135, -5.058, -7.994], [-2.612, -2.541, -7.072], [-5.072, -2.539, -7.087], [-0.113, -0.036, -7.053], [-5.093, -6.355, -6.398], [-2.551, -6.422, -6.334], [-2.56, -1.28, -6.307], [-2.552, -3.807, -6.302], [-5.098, -3.786, -6.291], [-5.101, -1.282, -6.233], [-6.376, -6.384, -5.478], [-3.837, -6.357, -5.468], [-1.27, -3.848, -5.422], [-3.825, -3.852, -5.415], [-3.813, -1.246, -5.389], [-1.295, -1.279, -5.382], [-6.382, -5.119, -4.534], [-3.846, -7.646, -4.519], [-6.378, -7.645, -4.516], [-3.82, -2.55, -4.496], [-3.829, -5.114, -4.521], [-1.281, -2.562, -4.493], [-5.108, -5.114, -3.623], [-5.107, -2.556, -3.604], [-2.55, -5.114, -3.621], [-2.549, -2.56, -3.599], [-2.557, 0.009, -3.613], [-0.0, 0.008, -3.62], [-5.11, -3.832, -2.71], [-5.11, -1.278, -2.71], [-2.555, -3.832, -2.71], [-2.555, -1.278, -2.71], [-5.11, -6.387, -2.71], [-2.555, -6.387, -2.71], [-3.832, -6.387, -1.807], [-3.832, -3.832, -1.807], [-6.387, -6.387, -1.807], [-1.278, -3.832, -1.807], [-1.278, -1.278, -1.807], [-3.832, -1.278, -1.807], [-3.832, -5.11, -0.903], [-3.832, -2.555, -0.903], [-6.387, -5.11, -0.903], [-1.278, -2.555, -0.903], [-1.278, 0.0, -0.903], [-3.832, 0.0, -0.903], [0.0, 0.0, 0.0], [-2.555, -5.11, 0.0], [-2.555, 0.0, 0.0], [-5.11, -5.11, 0.0], [-5.11, -2.555, 0.0], [-2.555, -2.555, 0.0], [-2.555, -6.387, 0.903], [-2.555, -3.832, 0.903], [-5.11, -6.387, 0.903], [-5.11, -3.832, 0.903], [-5.11, -1.278, 0.903], [-2.555, -1.278, 0.903], [-3.832, -1.278, 1.807], [-6.387, -6.387, 1.807], [-1.278, -1.278, 1.807], [-3.832, -6.387, 1.807], [-3.832, -3.832, 1.807], [-1.278, -3.832, 1.807], [-3.832, 0.0, 2.71], [-6.387, -5.11, 2.71], [-1.278, 0.0, 2.71], [-3.832, -5.11, 2.71], [-3.832, -2.555, 2.71], [-1.278, -2.555, 2.71], [-2.553, -2.556, 3.61], [-2.557, -0.001, 3.615], [-5.112, -2.561, 3.618], [0.0, 0.003, 3.609], [-2.552, -5.109, 3.609], [-5.113, -5.11, 3.623], [-2.56, -6.386, 4.504], [-5.108, -1.283, 4.51], [-2.545, -3.827, 4.515], [-5.11, -6.392, 4.525], [-2.558, -1.28, 4.517], [-5.116, -3.837, 4.534], [-3.818, -6.395, 5.412], [-3.817, -3.831, 5.406], [-3.837, -1.27, 5.408], [-6.411, -6.379, 5.41], [-1.273, -1.289, 5.421], [-1.291, -3.831, 5.458], [-3.808, -5.102, 6.288], [-3.824, -2.551, 6.301], [-1.258, -0.037, 6.315], [-6.402, -7.635, 6.311], [-6.418, -5.125, 6.369], [-1.29, -2.55, 6.382], [-5.109, -7.629, 7.186], [-5.082, -5.124, 7.183], [-5.069, -2.582, 7.232], [-5.096, -0.022, 7.246], [-2.595, -2.464, 7.242], [-2.604, -5.194, 7.265], [-4.89, -6.374, 8.003], [-5.04, -3.859, 7.997], [-2.72, -1.199, 8.026], [-2.965, -6.512, 9.052], [-4.492, -1.331, 9.137], [-3.431, -3.935, 9.252], [-6.054, -3.403, 9.708], [-1.976, -0.918, 9.855], [-5.425, -6.044, 9.863], [-2.2, -5.075, 11.386], [-3.874, 0.024, 11.508], [-3.006, -2.564, 11.494], [-5.579, -1.848, 11.791], [-3.914, -6.961, 11.814], [-4.779, -4.401, 11.794], [-2.35, -0.959, 13.576], [-5.751, -6.066, 13.575], [-1.502, -3.512, 13.556], [-4.921, -0.296, 13.941], [-3.222, -5.405, 13.917], [-4.076, -2.851, 13.934], [-0.844, -1.949, 15.677], [-4.248, -7.06, 15.672], [-5.087, -4.507, 15.68], [-3.431, -1.281, 16.017], [-6.837, -6.386, 16.018], [-2.566, -3.841, 16.015], [-4.411, -2.956, 17.787], [-0.173, -0.359, 17.806], [-3.598, -5.492, 17.757], [-1.881, -2.281, 18.131], [-5.31, -7.364, 18.134], [-6.18, -4.846, 18.13]]}}], "run_times": ["structure search with the learned potential PET-MAD, 2 runs (144 to 198 atoms): 972 to 1,114 s each on 16 vCPUs (AMD EPYC).", "r²SCAN relaxation in our DFT code, 2 runs (144 to 198 atoms): 335 to 564 s each on 16 vCPUs (AMD EPYC, Intel Xeon).", "r²SCAN single point in our DFT code (198 atoms): 988 s on 16 vCPUs (AMD EPYC).", "r²SCAN single point in our DFT code (144 atoms): 129 s on 16 vCPUs (AMD EPYC)."]}